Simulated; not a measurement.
{"formula": "Cs4HgCl6", "space_group": "P4/mnc", "property": "Bader charges", "method": {"name": "r²SCAN+rVV10, with Bader's analysis of the density", "program": "our DFT code", "known_error": "In our tests on over 100 crystals, our DFT code's and VASP's mean charges of an element differed by 0.01 e in the median, and by about 0.3 e at most, in perchlorates, where our DFT code's match a calculation with all the electrons."}, "notes": ["Sites are numbered by element in the order of the structure's list, and are given only where an element's atoms differ by 0.05 e or more.", "A Bader charge is not an oxidation state: in a salt it's usually smaller, and in an alloy it also counts how the atoms share the space.", "Our own script averages the atoms' charges, and gives any maximum of the density on a bond between two like atoms of a non-metal or metalloid to those atoms.", "The values leave out spin–orbit coupling.", "The remaining notes are on the crystal's structure and ground state.", "The gap of a halide in r²SCAN+rVV10 is typically 25 to 35% too narrow, by our tests."], "caution": "The crystal's structure or ground state is in some doubt; see the notes after the results.", "structure": {"cell": {"a": 9.175, "c": 9.065}, "sites": [["Cs", "8g", 0.1502, 0.6502, 0.25], ["Hg", "2a", 0, 0, 0], ["Cl", "4e", 0, 0, 0.2638], ["Cl", "8h", 0.124, 0.3112, 0]], "relaxed_in": "r²SCAN+rVV10", "starting_structure": "a calculated one from the Alexandria database"}, "values": {"mean_charges_e": {"Cs": 0.85, "Hg": 0.87, "Cl": -0.72}, "charges_of_unlike_sites_e": {"Cl1": -0.55, "Cl2": -0.8}, "mean_basin_volumes_Å3": {"Cs": 36.4, "Hg": 21.8, "Cl": 34.4}}, "ground_state": {"method": "r²SCAN+rVV10", "program": "our DFT code", "energy_above_hull_meV_per_atom": 14, "magnetic_order": "none"}, "notes_on_the_results": {"notes": ["The basins leave out 2% of the cell, where the density is under 0.001 electrons per bohr³.", "The remaining notes are on the crystal's structure and ground state.", "Another structure of this formula, one built by analogy with a form of Rb₄CdCl₆, in space group R-3c, lies 10 meV per atom below the crystal."]}, "run_times": {"this_property": ["Our DFT code, r²SCAN+rVV10 single point with Bader charges (22 atoms, 54 k-points): 9 s on 16 vCPUs (AMD EPYC)."]}}